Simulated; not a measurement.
{"formula": "Sr2GaWO6", "space_group": "P2_1/c", "property": "band gap and magnetic moments under pressure", "method": {"name": "r²SCAN+U (U = 3 eV on W), from cells of slightly less and more volume with the shape and atoms relaxed, at 0 K", "program": "dft", "known_error": "In our tests of r²SCAN on nine mostly stiff crystals without moments, the gap's dE/d ln V was on average 1.0 eV from the measured one and its dE/dP 7 meV per GPa, though a soft crystal's error per GPa can be many times that, and those tests say nothing of a magnet's slopes."}, "notes": ["The slopes leave out spin–orbit coupling, which can change them.", "The remaining notes are on the crystal's structure and ground state.", "The gap in r²SCAN+U may be too narrow, but a U on Mo or W can also open a gap in a crystal that is really a metal.", "The magnetic orders were compared without spin–orbit coupling, which is strong on W, and can change which is lowest.", "r²SCAN+U can choose the wrong magnetic order, or give one to a crystal that really has none.", "A U can give moments to a compound with one d electron that really has none, as it does the metal SrVO₃, and VO₂, whose ions really pair."], "caution": "Some of these results are doubtful; see the notes after them.", "values": {"gap_slope_with_pressure_meV_per_GPa": -8.9, "gap_slope_with_log_volume_eV": 1.59, "least_direct_gap_slope_with_log_volume_eV": 1.6, "log_moment_slope_with_log_volume": 0.2, "hydrostatic_bulk_modulus_GPa": 178}, "structure": {"cell": {"a": 5.571, "b": 5.535, "c": 9.654, "beta": 125.16}, "sites": [["Sr", "4e", 0.2486, 0.0017, 0.7494], ["Ga", "2a", 0, 0, 0], ["W", "2d", 0.5, 0, 0.5], ["O", "4e", 0.2196, 0.2514, 0.4756], ["O", "4e", 0.2403, 0.7547, 0.4801], ["O", "4e", 0.2905, -0.001, 0.2475]], "relaxed_in": "r²SCAN+U (U = 3 eV on W)", "starting_structure": "a calculated one from the Alexandria database"}, "ground_state": {"method": "r²SCAN+U", "program": "dft", "energy_above_hull_meV_per_atom": 28, "band_gap_eV": 1.36, "band_gap_with_spin_orbit_eV": 1.36, "magnetic_order": "ferromagnetic"}, "notes_on_the_results": {"notes": ["With 2% less and more volume (steps of 0.02 in ln V), and the shape and atoms relaxed, in the same magnetic order, the pressure changes by +3.73 and −3.40 GPa, which is a bulk modulus of 178 GPa. Each 1% of volume changes a by 0.30%, b by 0.36% and c by 0.34%, and the angles too.", "The r²SCAN+U gap changes by −29 meV when squeezed and by +34 meV when stretched, so dE/d ln V is 1.59 eV and dE/dP is −8.9 meV per GPa.", "The least direct gap changes by −29 meV when squeezed and by +35 meV when stretched, so its dE/d ln V is 1.60 eV and its dE/dP is −9.0 meV per GPa.", "The integral of the spin density's size, which is 0.11 μB per atom, changes by −0.40% when squeezed and by +0.40% when stretched, so d ln m/d ln V is 0.20. The net moment doesn't change.", "Its elastic constants didn't settle whether the structure is mechanically stable, and these results are for it with its symmetry kept.", "The remaining notes are on the crystal's structure and ground state.", "The lowest calculated mixture of competing phases rests on the fitted energy of W, with which that metal's compounds are usually off by 0.1 eV for each of its atoms, and seldom by over 0.3. Alloys and other metal-rich compounds of W are left out in r²SCAN+U, and one of them might lower the mixture."]}, "run_times": {"this_property": ["r²SCAN+U relaxation in a fixed cell, 9 runs (20 atoms, 150 k-points, spin-polarised): from 20 s (1 step) to 77 s (8 steps) on 16 vCPUs (AMD EPYC), summing to 8.6 min.", "r²SCAN+U single point with band energies, 3 runs (20 atoms, 150 k-points, bands at 50 k-points, spin-polarised): 19 to 25 s each on 16 vCPUs (AMD EPYC), summing to 65 s.", "Together these used 2.6 vCPU-hours."]}}